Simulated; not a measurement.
{"formula": "Na2Mg(CO3)2", "space_group": "R-3", "property": "relaxed structure and ground state", "method": {"name": "AM05", "program": "VASP 6.6.1", "in_general": "The crystal is relaxed with density functional theory in VASP, a plane-wave PAW code, using AM05, a GGA functional, with spin. DFT starts from a learned potential's guess (PET-MAD or PET-OMat) where that lies near the starting structure, and from the starting structure too where the guess goes far. A few collinear magnetic orders are tried wherever a moment survives, and the relaxation keeps the starting symmetry unless such an order lowers it. All this is at 0 K, for perfectly ordered crystals, without zero-point energy, spin–orbit coupling, a Hubbard U or long-range dispersion forces. VASP gives the energies, forces and stresses, and our own optimiser moves the atoms and the cell, with the stress corrected for the finite cutoff."}, "values": {"volume_Å3_per_atom": 10.7, "density_g_per_cm3": 2.68, "band_gap_eV": 4.49, "least_direct_gap_eV": 4.58, "magnetic_order": "none"}, "structure": {"cell": {"a": 4.97, "c": 16.509}, "sites": [["Na", "6c", 0, 0, 0.2006], ["Mg", "3a", 0, 0, 0], ["C", "6c", 0, 0, 0.4091], ["O", "18f", 0.0441, 0.4529, 0.2563]], "relaxed_in": "AM05", "starting_structure": "a measured one from the Crystallography Open Database", "before_relaxation": {"space_group": "R-3", "cell": {"a": 4.942, "c": 16.406}, "sites": [["Na", "6c", 0, 0, 0.196], ["Mg", "3a", 0, 0, 0], ["C", "6c", 0, 0, 0.41], ["O", "18f", 0.0403, 0.4657, 0.2567]]}}, "measured": ["Measured at an unlisted temperature: a = 4.942 Å and c = 16.406 Å (American Mineralogist 58, 211, 1973; COD 9000298). The relaxed volume is 1.8% larger. In the measured cell, the relaxed fractional coordinates put every atom within 0.08 Å of its measured place."], "notes_on_the_results": {"notes": ["Relaxed Na₂Mg(CO₃)₂: space group R-3, 11 atoms in the primitive cell, 10.70 Å³ per atom, 2.68 g/cm³", "Neighbours: Na has 6 O (3 at 2.34 and 3 at 2.63 Å) [3 more O at 2.98 Å]. Mg has 6 O at 2.09 Å [MgO₆ octahedron, angles 87 to 93°]. C has 3 O at 1.29 Å. O has 1 C at 1.29 Å, 1 Mg at 2.09 Å and 2 Na at 2.34 and 2.63 Å. The shortest Na–Na distance is 3.08 Å and Na–Mg 3.31 Å.", "Elemental C couldn't be calculated in AM05, so there is no formation energy.", "Elemental O couldn't be calculated in AM05, so there is no formation energy.", "Magnetism: no moments survive from a start with parallel spins.", "Band gap (AM05): 4.49 eV, indirect, from the zone-boundary point k = (0.5, 0, 0.5) to Γ. The least direct gap is 4.58 eV, at Γ. Here k is in the reciprocal axes of the conventional cell."]}, "run_times": {"this_calculation": ["VASP, AM05 single point, 2 runs (11 atoms): 23 s (50 k-points, spin-polarised, light settings) and 37 s (196 k-points) on 16 vCPUs (AMD EPYC).", "The learned potential PET-OMat, finite-difference Hessian to precondition DFT's relaxation (11 atoms): 8 s on 4 vCPUs (AMD EPYC).", "VASP, AM05 relaxation (11 atoms, 50 k-points, 3 steps): 70 s on 16 vCPUs (AMD EPYC).", "VASP, AM05 single point with band energies (11 atoms, 81 k-points, bands at 170 k-points): 63 s on 16 vCPUs (AMD EPYC).", "Together these used 52 vCPU-minutes."]}}